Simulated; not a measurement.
{"formula": "BaFeF4", "space_group": "Cmc2_1", "property": "relaxed structure and ground state", "method": {"name": "r²SCAN+rVV10", "program": "dft", "in_general": "The crystal is relaxed with density functional theory in a plane-wave PAW code, using r²SCAN+rVV10, with spin. That is r²SCAN, a meta-GGA functional, with the nonlocal rVV10 term for dispersion forces. DFT starts from a learned potential's guess (PET-MAD or PET-OMat) where that lies near the starting structure, and from the starting structure too where the guess goes far. A few collinear magnetic orders are tried wherever a moment survives, and the relaxation keeps the starting symmetry unless such an order lowers it. All this is at 0 K, for perfectly ordered crystals, without zero-point energy, spin–orbit coupling or a Hubbard U."}, "structure": {"cell": {"a": 4.3, "b": 14.683, "c": 5.621}, "sites": [["Ba", "4a", 0, 0.1478, 0], ["Fe", "4a", 0, 0.4106, 0.0294], ["F", "4a", 0, 0.0819, 0.5268], ["F", "4a", 0, 0.3016, 0.2386], ["F", "4a", 0, 0.3213, 0.7586], ["F", "4a", 0, 0.4688, 0.3828]], "relaxed_in": "r²SCAN+rVV10", "starting_structure": "a measured one from the Crystallography Open Database", "before_relaxation": {"space_group": "Cmc2_1", "cell": {"a": 4.24, "b": 14.873, "c": 5.834}, "sites": [["Ba", "4a", 0, 0.1508, 0], ["Fe", "4a", 0, 0.4135, 0.0412], ["F", "4a", 0, 0.0799, 0.5474], ["F", "4a", 0, 0.3011, 0.239], ["F", "4a", 0, 0.331, 0.7636], ["F", "4a", 0, 0.4689, 0.3755]]}}, "values": {"volume_Å3_per_atom": 14.79, "density_g_per_cm3": 5.04, "formation_energy_eV_per_atom": -3.32, "cohesive_energy_eV_per_atom": 5.1, "band_gap_eV": 1.4, "least_direct_gap_eV": 1.4, "magnetic_order": "antiferromagnetic", "net_spin_moment_μB_per_formula_unit": 0.0, "largest_atomic_spin_moment_μB": 3.36}, "measured": ["Measured at an unlisted temperature: a = 4.240 Å, b = 14.873 Å and c = 5.834 Å (Averdunk and Hoppe, Zeitschrift für anorganische und allgemeine Chemie 559, 111, 1988; COD 1539611). The relaxed volume is 3.5% smaller. In the measured cell, the relaxed fractional coordinates put every atom within 0.15 Å of its measured place."], "notes_on_the_results": {"notes": ["Relaxed BaFeF₄: space group Cmc2_1, 12 atoms in the primitive cell, 14.79 Å³ per atom, 5.04 g/cm³", "Neighbours: Ba has 11 F at 2.63 to 3.38 Å [2 more F at 4.02 Å]. Fe has 6 F at 1.95 to 2.16 Å [FeF₆ octahedron, uneven bonds, angles 77 to 106°]. F1 has 2 Fe at 2.15 Å (174° apart) and 3 Ba (1 at 2.83, 1 at 3.12 and 1 at 3.38 Å). F2 has 1 Fe at 1.99 Å and 3 Ba (1 at 2.63 and 2 at 2.71 Å). F3 has 1 Fe at 2.01 Å and 3 Ba (2 at 2.63 and 1 at 2.89 Å). F4 has 2 Fe at 1.95 and 2.16 Å (138° apart) and 2 Ba at 2.83 Å. The shortest Ba–Fe distance is 3.51 Å and Fe–Fe 3.85 Å.", "Formation energy: −3.320 eV per atom, from bcc Ba (space group Im-3m), ferromagnetic bcc Fe (space group Im-3m) and F₂ molecules.", "Magnetism: antiferromagnetic, with no net moment. Spins are opposed in all of the Fe–Fe pairs at 3.85 Å and in all at 4.30 Å. The spins form alternating (112) layers, 2.3 Å apart. The pairs that F bridges at over 140° are Fe–F–Fe at 4.30 Å (174°), all opposed. The moments within atomic spheres, whose radii are about 0.4 of each atom's shortest bond and so grow with it, are Fe ±3.36, F2 ±0.05, F3 ±0.05 μB.", "This is the lowest state found from nine collinear starts. On the structure relaxed from parallel spins, rougher runs with fewer k-points give the states these energies in meV per Fe, by the share of Fe–Fe pairs that are opposed: this order (all at 3.85 Å, all at 4.30 Å and half at 5.90 Å), −33; half at 3.85 Å, all at 4.30 Å and half at 5.90 Å, −27; none at 3.85 Å, all at 4.30 Å and half at 5.90 Å, −21; all at 3.85 Å, none at 4.30 Å and none at 5.90 Å, −12.2; parallel, 0. With the full k-points, and relaxed only where that promised a gain, this state lies 33 meV per Fe below parallel spins. This order promised next to none, so its structure is the one to which the parallel start relaxed. The list leaves out further states, from −12.1 up.", "Band gap (r²SCAN+rVV10): 1.40 eV, direct. That is in the zone of the magnetic cell, which is twice as large as the crystal's primitive cell and folds its bands."]}, "run_times": {"this_calculation": ["r²SCAN+rVV10 single point, 8 runs: from 9 s (12 atoms, 36 k-points, light settings) to 24 s (24 atoms, 18 k-points, spin-polarised, light settings) on 4 vCPUs (AMD EPYC), summing to 2.0 min.", "r²SCAN+rVV10 single point, 6 runs (spin-polarised): from 9 s (24 atoms, 24 k-points, light settings) to 21 s (24 atoms, 120 k-points) on 16 vCPUs, summing to 73 s.", "r²SCAN+rVV10 relaxation (12 atoms, 135 k-points, spin-polarised, 8 steps): 19 s on 16 vCPUs (AMD EPYC).", "r²SCAN+rVV10 single point with band energies, 2 runs (24 atoms, 120 k-points, spin-polarised): 44 s (bands at 30 k-points) and 59 s (bands at 86 k-points) on 16 vCPUs (AMD EPYC).", "Together these used 60 vCPU-minutes."]}}